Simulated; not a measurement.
{"formula": "C10H17NO3S", "space_group": "P-1", "property": "spin–orbit splittings at the band edges", "method": {"name": "r²SCAN with spin–orbit coupling", "program": "dft", "known_error": "In our tests on 11 semiconductors with no atom heavier than tellurium, r²SCAN's split-off energies were typically 5% under the measured ones (in Carrier and Wei, arXiv:cond-mat/0403409), while its gaps are usually too narrow, and its spin splittings have had only one test against measurement (Sakano et al., arXiv:1205.3005)."}, "notes": ["The bands, and so the gap, were made self-consistent with spin–orbit coupling, with no atom moved.", "The crystal has an inversion, which with time reversal keeps every level twofold, so no band's spins are split.", "Coordinates of k are in the reciprocal axes of the conventional cell.", "The remaining notes are on the crystal's structure and ground state.", "In a crystal of molecules, the gap in r²SCAN+rVV10 was typically 35 to 45% narrower than by G₀W₀ in our tests."], "structure": {"cell": {"a": 5.447, "b": 7.122, "c": 13.845, "alpha": 92.73, "beta": 93.61, "gamma": 93.65}, "sites": [["C", "2i", -0.0209, 0.2645, 0.0912], ["C", "2i", 0.0297, 0.2735, 0.2003], ["C", "2i", 0.2004, 0.6737, 0.7505], ["C", "2i", 0.2503, 0.1482, 0.5995], ["C", "2i", 0.2834, 0.7016, 0.3353], ["C", "2i", 0.3243, 0.2192, 0.4273], ["C", "2i", 0.3229, 0.1488, 0.6973], ["C", "2i", 0.36, 0.7014, 0.4331], ["C", "2i", 0.4063, 0.2234, 0.5326], ["C", "2i", 0.4423, 0.7765, 0.2702], ["H", "2i", 0.1025, 0.6076, 0.9319], ["H", "2i", 0.0895, 0.1375, 0.2231], ["H", "2i", 0.1482, 0.8556, 0.9328], ["H", "2i", 0.0675, 0.0895, 0.5744], ["H", "2i", 0.1002, 0.6457, 0.3098], ["H", "2i", 0.17, 0.6677, 0.6717], ["H", "2i", 0.1828, 0.3779, 0.2203], ["H", "2i", 0.1291, 0.2449, 0.4174], ["H", "2i", 0.1681, 0.2366, 0.9666], ["H", "2i", 0.1981, 0.0943, 0.7487], ["H", "2i", 0.2553, 0.5363, 0.7724], ["H", "2i", 0.2359, 0.6415, 0.4836], ["H", "2i", 0.3033, 0.133, 0.0609], ["H", "2i", 0.3546, 0.777, 0.7703], ["H", "2i", 0.3234, 0.3692, 0.0554], ["H", "2i", 0.3482, 0.0814, 0.3921], ["H", "2i", 0.4289, 0.3244, 0.3892], ["O", "2i", 0.0813, 0.7662, 0.1386], ["O", "2i", 0.4479, 0.6029, 0.1007], ["O", "2i", 0.4668, 0.9438, 0.1085], ["N", "2i", 0.2098, 0.2484, 0.0401], ["S", "2i", 0.3508, 0.7718, 0.1448]], "relaxed_in": "r²SCAN+rVV10", "starting_structure": "a measured one from the Crystallography Open Database"}, "values": {"r²SCAN_gap_without_the_coupling_eV": 4.38, "r²SCAN_gap_with_the_coupling_eV": 4.38, "valence_top_at": "zone-boundary point k = (0.5, 0, 0)", "conduction_bottom_at": "zone-boundary point k = (0.5, 0, 0)", "valence_spin_splitting_meV": 0, "valence_spin_splitting_coefficient_α_eV_Å": 0, "conduction_spin_splitting_meV": 0, "conduction_spin_splitting_coefficient_α_eV_Å": 0}, "ground_state": {"method": "r²SCAN+rVV10", "program": "dft", "energy_above_hull_meV_per_atom": 110, "magnetic_order": "none"}, "notes_on_the_results": {"notes": ["Without the coupling, neither edge is a threefold level that lies clear of the other bands, so no split-off energy is given.", "The remaining notes are on the crystal's structure and ground state.", "Its volume ends 7% smaller than in the measured structure from which it began. The calculation leaves out thermal and zero-point expansion."]}, "run_times": {"this_property": ["r²SCAN single point, 2 runs (64 atoms): 8 s (24 k-points) and 24 s (80 k-points) on 16 vCPUs (AMD EPYC).", "r²SCAN single point with band energies, 2 runs (64 atoms, 24 k-points): 12 s (bands at 15 k-points) and 18 s (bands at 111 k-points) on 16 vCPUs (AMD EPYC).", "r²SCAN+SOC single point with band energies (64 atoms, 24 k-points, with a search for the band edges over many further k-points): 26 s on 16 vCPUs (AMD EPYC).", "Together these used 23 vCPU-minutes."]}}